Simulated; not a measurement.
{"formula": "Hf4GaC2S", "space_group": "P-6m2", "property": "optical response and colour of a metal", "method": {"name": "r²SCAN", "program": "dft", "known_error": "In our tests on 21 metals, its reflectance near 633 nm missed the measured one by 4 percentage points in the median, but by 19 to 28 in copper, TiN and AuAl₂, and in an earlier test by 38 in VN."}, "notes": ["The spectrum is that of independent particles, without local fields or spin–orbit coupling. The free electrons' damping isn't calculated, but taken as 0.1 eV. The transitions between bands are smeared by 0.1 eV, and their lifetimes, which would smooth peaks and dips, are left out.", "A reflectance is a flat surface's at normal incidence, and the colour is that of its mirror reflection in daylight. They and ε are means over polarisations. The film is free-standing and has that mean ε, and the sunlight is AM1.5G. The sphere is far smaller than the wavelength, and a value for a range is a mean over photon energy.", "The lowest plasmon is taken as the first energy at which ε₁ rises through zero with an ε₂ under 2, or under 5 if that zero is sharp. The strongest peak of energy loss can lie far higher. Over 8 eV ε₁ often grazes zero, so the plasmon can be many eV wide, and another zero could have counted. Its energy hasn't been tested against measurement."], "values": {"unscreened_plasma_energy_of_free_electrons_eV": 3.42, "least_unscreened_plasma_energy_over_polarisations_eV": 2.2, "polarisation_of_plasmon_and_onset": "across c", "lowest_plasmon_eV": 20.4, "interband_onset_eV": null, "reflectance_percent": {"450 nm": 43, "550 nm": 45, "633 nm": 51, "650 nm": 51}, "permittivity_at_633_nm": {"ε1": 1.1, "ε2": 17}, "interband_ε2": {"0.5 eV": 45, "0.75 eV": 35, "1 eV": 29, "1.25 eV": 22, "1.5 eV": 24, "2 eV": 16, "3 eV": 11, "5 eV": 8.0}, "colour_CIELAB": {"L*": 73, "a*": 4, "b*": 4, "C*": 6}, "sunlight_absorbed_by_an_opaque_piece_percent": 48, "daylight_through_a_10_nm_film_percent": 32, "width_of_hyperbolic_range_eV": 0.0, "absorption_of_a_small_sphere_in_water_um2_per_um3": {"400 to 700 nm": 17, "700 to 1350 nm": 5.3}, "mean_interband_ε2_from_800_to_2500_nm": 30}, "structure": {"cell": {"a": 3.33, "c": 12.949}, "sites": [["Hf", "2g", 0, 0, 0.3597], ["Hf", "2h", "1/3", "2/3", 0.171], ["Ga", "1a", 0, 0, 0], ["C", "2i", "2/3", "1/3", 0.2659], ["S", "1d", "1/3", "2/3", 0.5]], "relaxed_in": "r²SCAN", "starting_structure": "a calculated one from the Open Quantum Materials Database"}, "ground_state": {"method": "r²SCAN", "program": "dft", "energy_above_hull_meV_per_atom": 10, "magnetic_order": "none"}, "notes_on_the_results": {"notes": ["The free electrons' plasma energy is 3.42 eV (3.9 across c and 2.2 along c). The plasmon is given for light polarised across c, where the crystal conducts best. That polarisation's ε₁ first rises through zero at 0.84 eV, but with an ε₂ of 35 that is too damped to count as a plasmon. The lowest zero that is sharp, or has little loss, is the plasmon at 20.40 eV.", "Up to 8 eV, the mean ε₂ of the transitions between bands has a local peak of 45 at 0.6 eV. For light polarised across c, the ε₂ of the transitions between bands is already over 1 at 0.3 eV, the lowest energy that is looked at, so no onset is given. A clear window, in which it stays under 1 just above the plasmon, is looked for only where the plasmon lies under 5 eV.", "At 633 nm, by axis, ε is −1.5 + 15i across c and 6.1 + 21i along c.", "The absorption of a small sphere of it in water has no strong, clear peak between 0.5 and 5 eV, but rises to 41 μm² per μm³ by 5 eV. The sphere's plasmon needs ε₁ near −3.5 and a small ε₂.", "From 1.40 eV to 2.19 eV, ε₁ is negative for one polarisation and positive for another, and that is the widest of several such stretches. But to count as hyperbolic it has to be larger in size than ε₂ in both, and no such range is 0.05 eV wide. Within that stretch it comes nearest at 1.76 eV, where ε is −4.7 + 18i across c and 9.8 + 20i along c."]}, "run_times": {"this_property": ["r²SCAN single point with independent-particle optics (8 atoms, 676 k-points, 59 empty bands): 63 min on 4 vCPUs (Intel Xeon)."]}}